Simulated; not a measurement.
{"material": "ZrNi3", "space_group": "P6_3/mmc (194)", "method": "Plane-wave PAW DFT in our DFT code, on a perfect, fully ordered crystal, which may really be disordered, or stable only at another pressure or temperature. The main method, r²SCAN, relaxed it at 0 K within its space group, and searched its primitive cell for a lower electronic or magnetic state. Its Fermi surface is in r²SCAN, PBEsol, LAK (the meta-GGA of Lebeda, Aschebrock and Kümmel), HSE06 and r²SCAN with spin–orbit coupling, all from that structure and any moments, with no further search. Spin–orbit coupling is left out unless it's named. The interpolated bands were cut into sheets at a row of energies, for a thermal mean at 295 K, and Chambers's formula was summed over the electrons' semiclassical orbits on them, without magnetic breakdown. Except in any section on phonons, the scattering isn't calculated. Every state is assumed to have either the same mean free path λ or the same relaxation time, whose size then cancels from the weak-field Hall coefficient.", "definitions": "The Hall tensor R is that of E = (R B) × J, and is negative for electrons. Its mean is a third of its trace. The Hall density is 1/|eR|, from that mean, and counts the carriers only for a single round pocket. ρλ is the resistivity times an equal path, and its mean is that of the mean conductivity. The Hall mobility is the size of the mean R over the mean resistivity, so in an anisotropic metal it mixes directions. It's left out where the anisotropy is extreme, or puts it above the mobility for every choice of axes. The ballistic conductance is per area of the named plane. x lies along a, y in the plane of a and b, and z at right angles to both.", "tests": "Our tests, as shares of a Hall tensor's largest component (or of 0.5e-10 m³/C, if that is more), for assumed scattering: in the main method, finer meshes and sheets moved about 4,000 metals' tensors at 0 K by a median 0.3%, about one in 100 by over 10%, and the worst by 56%. Our own sum over the triangles stands in for the orbits where the usual sheets failed, where ρλ differs over tenfold between directions, or where the tensors at 0 and 295 K lie very far apart. In PBEsol, VASP with BoltzTraP2 repeated 131 cells of up to 8 atoms within a median 2.5% for equal paths and 5% for equal times, though a tenth were over about 20% off, and the worst 73%. The finer settings moved the mean transverse magnetoresistance at 100 T nm by a median 0.3% of itself and up to 20%, where it's over 0.001%. HSE06's k-mesh is twice as coarse as the others', and neither it nor the phonons' meshes were tested.", "lab_check": "Our Hall coefficients missed their lab check, which was fixed beforehand for equal paths. In 15 nonmagnetic compounds at room temperature, two of them silicides and none an aluminide, the main method's differed from the measured ones by a median 59%, with one sign wrong, and 5 of 14 elements' signs were wrong too. For equal times the compounds' differed by 57%, with no sign wrong. With the phonons' own scattering they differed by 39%, with no sign wrong, in the 14 that gave a value. Most of the measurements are of films or were read off figures, and three doubtful ones were left out. Other studies of three of our worst misses, which we looked for only afterwards, differ from those used by up to tenfold and lie nearer to ours, so these figures may overstate our errors up to twofold.", "series": ["The Ni–Zr system: Hall coefficients", "Crystals in P6_3/mmc with 6 Ni and 2 X in the primitive cell: Hall coefficients"], "doubts": ["Some of these results are doubtful; see the notes after them."], "with_the_phonons'_scattering": {"method": "The linearised Boltzmann equation was solved at 295 K, at each functional's own 0 K lattice and without spin–orbit coupling, with harmonic phonons and their couplings from density-functional perturbation theory. It leaves out thermal expansion, anharmonicity, defects and all other scattering. The mean free path is ρλ over the resistivity, averaged over three axes.", "by_method": {"r²SCAN": {"Hall_coefficient_1e-10_m3_C": {"field along a": 37.2, "field along c": 79.3, "mean": 51.2}, "resistivity_uohm_cm": {"along a": 24.4, "along c": 15.2, "mean": 20.3}, "mean_free_path_nm": 17.4, "Hall_mobility_cm2_V_s": 250.0, "cell_lengths_A": [5.268, 5.268, 4.268]}}, "the_resistivity's_lab_check": "This method missed its lab check. At room temperature the main method differed from the measured phonon-limited resistivities of 10 compounds by a factor of 1.6 on average (7 too low). Studies of one compound can differ by 70%. It differed from 16 less certain values, most of which include defects' resistance, by a factor of 1.9 on average (15 too low)."}, "Hall_coefficient_at_295_K_for_assumed_scattering_1e-10_m3_C": {"r²SCAN": {"equal_mean_free_paths": {"field along a": -4.53, "field along c": 13.9, "mean": 1.62}, "equal_relaxation_times": {"field along a": 17.8, "field along c": 49.9, "mean": 28.5}}, "PBEsol": {"equal_mean_free_paths": {"field along a": -3.74, "field along c": 13.0, "mean": 1.84}, "equal_relaxation_times": {"field along a": 14.9, "field along c": 44.6, "mean": 24.8}}, "LAK": {"equal_mean_free_paths": {"field along a": -6.51, "field along c": 17.7, "mean": 1.55}, "equal_relaxation_times": {"field along a": 24.5, "field along c": 65.4, "mean": 38.1}}, "HSE06": {"equal_mean_free_paths": {"field along a": -4.0, "field along c": 11.8, "mean": 1.26}, "equal_relaxation_times": {"field along a": 12.8, "field along c": 38.9, "mean": 21.5}}, "r²SCAN with spin–orbit coupling": {"equal_mean_free_paths": {"field along a": -4.29, "field along c": 13.1, "mean": 1.5}, "equal_relaxation_times": {"field along a": 15.8, "field along c": 51.5, "mean": 27.7}}}, "its_mean_for_equal_paths": {"sign": "All 5 methods with a value have it positive, though they share that assumption.", "range_across_methods_1e-10_m3_C": 0.58, "as_percent_of_their_mean_size": 37.0}, "from_that_mean": {"r²SCAN": {"sign": "as of holes", "Hall_density_1e22_per_cm3": 3.84, "Hall_density_per_atom": 0.493, "Hall_mobility_for_each_nm_of_path_cm2_V_s": 0.527}, "PBEsol": {"sign": "as of holes", "Hall_density_1e22_per_cm3": 3.39, "Hall_density_per_atom": 0.435, "Hall_mobility_for_each_nm_of_path_cm2_V_s": 0.635}, "HSE06": {"sign": "as of holes", "Hall_density_1e22_per_cm3": 4.97, "Hall_density_per_atom": 0.637, "Hall_mobility_for_each_nm_of_path_cm2_V_s": 0.498}, "r²SCAN with spin–orbit coupling": {"sign": "as of holes", "Hall_density_1e22_per_cm3": 4.15, "Hall_density_per_atom": 0.532, "Hall_mobility_for_each_nm_of_path_cm2_V_s": 0.473}}, "by_band_in_r²SCAN_for_equal_paths": {"about": "The bands near the Fermi level, upwards in energy, but for those with next to no part. Two that a screw axis sticks together on a face of the zone count as one.", "bands": [{"percent_of_the_conductivity": 45.1, "part_of_the_mean_Hall_coefficient_1e-10_m3_C": 12.9}, {"percent_of_the_conductivity": 54.9, "part_of_the_mean_Hall_coefficient_1e-10_m3_C": -11.3}]}, "magnetoresistance": {"about": "The rise of the resistivity in a field, in % and to no finer than 0.001, for equal paths. It depends only on the field times the path. A mean is over fields and currents along x, y and z. These values have no lab check.", "transverse_mean": {"r²SCAN": {"100 T nm": 1.6, "1000 T nm": 53.0}, "PBEsol": {"100 T nm": 1.6, "1000 T nm": 50.0}, "LAK": {"100 T nm": 1.8, "1000 T nm": 57.0}, "HSE06": {"100 T nm": 1.5, "1000 T nm": 47.0}, "r²SCAN with spin–orbit coupling": {"100 T nm": 1.9, "1000 T nm": 60.0}}, "longitudinal_mean": {"r²SCAN": {"100 T nm": 0.58, "1000 T nm": 12.0}, "PBEsol": {"100 T nm": 0.59, "1000 T nm": 13.0}, "LAK": {"100 T nm": 0.6, "1000 T nm": 13.0}, "HSE06": {"100 T nm": 0.55, "1000 T nm": 11.0}, "r²SCAN with spin–orbit coupling": {"100 T nm": 0.54, "1000 T nm": 11.0}}, "in_r²SCAN_at_100_T_nm": {"field along x": {"current along x": 0.71, "current along y": 1.7, "current along z": 2.6}, "field along y": {"current along x": 1.7, "current along y": 0.73, "current along z": 2.6}, "field along z": {"current along x": 0.54, "current along y": 0.54, "current along z": 0.3}}}, "Fermi_surface": {"r²SCAN": {"rho_lambda_1e-16_ohm_m2": {"along a": 50.0, "along c": 17.4, "mean": 30.8}, "mean_speed_1e5_m_s": 3.78, "ballistic_conductance_1e15_S_m2": {"(0001)": 0.355, "(10-10)": 0.18, "(11-20)": 0.18, "(10-11)": 0.281}}, "PBEsol": {"rho_lambda_1e-16_ohm_m2": {"along a": 46.6, "along c": 16.5, "mean": 29.0}, "mean_speed_1e5_m_s": 3.67, "ballistic_conductance_1e15_S_m2": {"(0001)": 0.376, "(10-10)": 0.192, "(11-20)": 0.193, "(10-11)": 0.298}}, "LAK": {"rho_lambda_1e-16_ohm_m2": {"along a": 60.8, "along c": 20.8, "mean": 37.0}, "mean_speed_1e5_m_s": 3.76, "ballistic_conductance_1e15_S_m2": {"(0001)": 0.296, "(10-10)": 0.148, "(11-20)": 0.148, "(10-11)": 0.235}}, "HSE06": {"rho_lambda_1e-16_ohm_m2": {"along a": 44.1, "along c": 13.6, "mean": 25.2}, "mean_speed_1e5_m_s": 4.58, "ballistic_conductance_1e15_S_m2": {"(0001)": 0.45, "(10-10)": 0.212, "(11-20)": 0.213, "(10-11)": 0.348}}, "r²SCAN with spin–orbit coupling": {"rho_lambda_1e-16_ohm_m2": {"along a": 49.8, "along c": 18.4, "mean": 31.8}, "mean_speed_1e5_m_s": 3.71, "ballistic_conductance_1e15_S_m2": {"(0001)": 0.337, "(10-10)": 0.177, "(11-20)": 0.178, "(10-11)": 0.27}}}, "at_0_K": {"Hall_coefficient_1e-10_m3_C": {"r²SCAN": {"equal_mean_free_paths": {"field along a": -9.95, "field along c": 6.95, "mean": -4.32}, "equal_relaxation_times": {"field along a": 28.6, "field along c": 53.4, "mean": 36.9}}}, "largest_change_of_a_component_with_finer_meshes_and_sheets_in_r²SCAN": {"equal_mean_free_paths": {"1e-10_m3_C": 0.021, "percent_of_the_largest_component": 0.2}, "equal_relaxation_times": {"1e-10_m3_C": 0.042, "percent_of_the_largest_component": 0.1}}}, "copper_calculated_likewise": {"Hall_coefficient_at_295_K_1e-10_m3_C": {"with_the_phonons'_scattering": {"r²SCAN": -0.399, "PBEsol": -0.389, "RPBE": -0.477}, "equal_mean_free_paths": {"r²SCAN": -0.357, "PBEsol": -0.358, "LAK": -0.35, "HSE06": -0.375}, "equal_relaxation_times": {"r²SCAN": -0.452, "PBEsol": -0.453, "LAK": -0.444, "HSE06": -0.472}}, "transverse_magnetoresistance_at_100_T_nm_percent": {"r²SCAN": 0.027, "PBEsol": 0.027, "LAK": 0.027, "HSE06": 0.028}}, "structure_in_r²SCAN": {"conventional_cell": {"lengths_A": [5.2676, 5.2676, 4.2678], "angles_deg": [90.0, 90.0, 120.0]}, "primitive_vectors_A": [[5.2676, 0.0, 0.0], [-2.6338, 4.5618, 0.0], [0.0, 0.0, 4.2678]], "fractional_sites": [["Zr", 0.3333, 0.6667, 0.25], ["Zr", 0.6667, 0.3333, 0.75], ["Ni", 0.8448, 0.6895, 0.25], ["Ni", 0.3105, 0.1552, 0.25], ["Ni", 0.8448, 0.1552, 0.25], ["Ni", 0.1552, 0.3105, 0.75], ["Ni", 0.6895, 0.8448, 0.75], ["Ni", 0.1552, 0.8448, 0.75]]}, "notes_on_the_results": {"doubts": ["For a field along at least one axis, the Hall coefficient's sign depends on the scattering.", "In r²SCAN its bands' parts of the mean Hall coefficient for equal paths nearly cancel, so unequal scattering could change even its sign.", "In r²SCAN its ρλ differs 2.9-fold between directions, so a polycrystal's Hall coefficient can lie far from this mean."]}, "run_times": ["r²SCAN relaxation of the crystal, with a search for lower electronic states, in our DFT code (8 atoms): 54 s on 32 vCPUs (AMD EPYC).", "r²SCAN Fermi sheets at 295 K, with their orbits in a magnetic field, in our DFT code (8 atoms): 93 s on 16 vCPUs (Intel Xeon).", "r²SCAN Fermi sheets at 0 K, with their orbits in a magnetic field, in our DFT code, 2 runs (8 atoms): 20 to 28 s each on 16 vCPUs (AMD EPYC, Intel Xeon).", "PBEsol Fermi sheets at 295 K, with their orbits in a magnetic field, in our DFT code (8 atoms): 251 s on 16 vCPUs (Intel Xeon).", "LAK Fermi sheets at 295 K, with their orbits in a magnetic field, in our DFT code (8 atoms): 74 s on 16 vCPUs (AMD EPYC).", "HSE06 Fermi sheets at 295 K, with their orbits in a magnetic field, in our DFT code (8 atoms): 91 s on 16 vCPUs (Intel Xeon).", "r²SCAN with spin–orbit coupling Fermi sheets at 295 K, with their orbits in a magnetic field, in our DFT code (8 atoms): 147 s on 16 vCPUs (AMD EPYC 9755).", "r²SCAN phonons and their Hall coefficient, in our DFT code (8 atoms): 1,202 s on 32 vCPUs (AMD EPYC)."]}